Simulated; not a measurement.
{"formula": "(H3O)2SO4·6H2O", "space_group": "Cc", "property": "refractive index and optical absorption", "method": {"name": "r²SCAN+rVV10 by independent particles, moved to HSE06's gap, without excitons, local fields, phonons or spin–orbit coupling", "program": "dft", "known_error": "In our tests on three crystals of molecules or rare-gas atoms the refractive index was 6 to 9% too high, partly because their relaxed cells are denser than the measured ones."}, "notes": ["The onsets rest on HSE06's gap, which is too narrow in such crystals, and leave out excitons, which lower a real edge and so take back much of that error, or reverse it. In our two tests, that gap lay 0.3 and 0.4 eV above the measured edge of absorption.", "The remaining notes are on the crystal's structure and ground state.", "In a crystal of molecules, the gap in r²SCAN+rVV10 was typically 35 to 45% narrower than by G₀W₀ in our tests."], "structure": {"cell": {"a": 10.336, "b": 10.328, "c": 11.463, "beta": 116.11}, "sites": [["H", "4a", 0, 0.009, 0], ["H", "4a", 0.0035, 0.2943, 0.2564], ["H", "4a", 0.0156, 0.3823, 0.8191], ["H", "4a", 0.0453, 0.4887, 0.5969], ["H", "4a", 0.0691, 0.3575, 0.537], ["H", "4a", 0.0769, 0.0151, 0.1976], ["H", "4a", 0.1564, 0.1571, 0.5667], ["H", "4a", 0.1604, 0.0612, 0.0574], ["H", "4a", 0.1735, 0.2599, 0.8886], ["H", "4a", 0.2063, 0.3903, 0.8382], ["H", "4a", 0.223, 0.2441, 0.4945], ["H", "4a", 0.2919, 0.2366, 0.0958], ["H", "4a", 0.348, 0.263, 0.7031], ["H", "4a", 0.3467, 0.1343, 0.0263], ["H", "4a", 0.3634, 0.1386, 0.3385], ["H", "4a", 0.456, 0.0081, 0.3986], ["H", "4a", 0.473, 0.4516, 0.2538], ["H", "4a", 0.5032, 0.3863, 0.7747], ["S", "4a", 0.2637, 0.3704, 0.2967], ["O", "4a", 0.0508, 0.0182, 0.2736], ["O", "4a", 0.0967, 0.0017, 0.5727], ["O", "4a", 0.1088, 0.394, 0.2139], ["O", "4a", 0.1313, 0.3235, 0.8167], ["O", "4a", 0.1955, 0.2441, 0.5663], ["O", "4a", 0.2587, 0.1721, 0.0256], ["O", "4a", 0.2797, 0.2497, 0.3725], ["O", "4a", 0.3259, 0.4819, 0.3848], ["O", "4a", 0.3419, 0.3536, 0.2155], ["O", "4a", 0.4217, 0.0699, 0.321], ["O", "4a", 0.446, 0.2703, 0.7763], ["O", "4a", 0.4993, 0.071, 0.0229]], "relaxed_in": "r²SCAN+rVV10", "starting_structure": "a calculated one from the Materials Project"}, "values": {"refractive_index_at_long_wavelengths": 1.43, "electronic_permittivity": 2.05, "refractive_index_at_589_nm": 1.44, "refractive_index_at_589_nm_by_polarisation": {"perpendicular to the ab plane": 1.42, "along b": 1.45, "along a": 1.45}, "birefringence_at_long_wavelengths": 0.022, "birefringence_at_589_nm": 0.022, "abbe_number": 88, "onset_of_direct_absorption_at_1_per_μm_eV": 8.1, "onset_above_band_gap_eV": 0.94, "onset_of_direct_absorption_at_10_per_μm_eV": 9.08, "direct_absorption_at_589_nm_per_μm": 0, "efficiency_of_an_ideal_solar_cell_0.5_μm_thick_by_direct_absorption_percent": 0.0}, "ground_state": {"method": "r²SCAN+rVV10", "program": "dft", "energy_above_hull_meV_per_atom": 1, "magnetic_order": "none"}, "notes_on_the_results": {"notes": ["Every transition is moved up by 1.32 eV, which makes the least direct gap 7.20 eV, as in HSE06. The band gap in HSE06 is 7.15 eV, and without phonons nothing is absorbed between the two.", "The transition across r²SCAN+rVV10's least direct gap, at Γ, is weak: its Kane energy 2|p|²/m is 0.01 eV, as a mean over polarisations. That is summed over the 2 transitions within about 0.03 eV of the lowest. The first transition at that point whose mean Kane energy is 1 eV or more lies 1.71 eV higher.", "Direct absorption that is under 1 per μm, but can still matter in a thick piece, begins at the least direct gap of 7.20 eV.", "Some polarisation reaches 1 per μm at 7.95 eV, and at 8.22 eV all of them do, a spread of 0.27 eV. The first polarisation lies at 47° from c and the last along b, 90° apart.", "Up to 14 eV, the mean ε₂, smoothed by 0.1 eV, has a peak of 2.1 at 11.3 eV."]}, "run_times": {"this_property": ["HSE06 single point with band energies (62 atoms, 9 k-points, bands at 5 k-points): 32 s on 16 vCPUs (AMD EPYC).", "r²SCAN+rVV10 single point with independent-particle optics (62 atoms, 32 k-points, 16-point k-mesh for the optics, 244 bands, k·p interpolation between the k-points): 64 s on 16 vCPUs (AMD EPYC).", "r²SCAN+rVV10 single point with independent-particle optics (62 atoms, 32 k-points, 1 k-point for the optics, 103 empty bands): 34 s on 16 vCPUs (AMD EPYC).", "Together these used 35 vCPU-minutes."]}}